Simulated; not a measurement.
{"formula": "Ca3Cd4ZnO8", "space_group": "C2/m", "property": "relaxed structure and formation energy", "method": {"name": "r²SCAN", "program": "dft", "known_error": "On oxides and halides in our tests, it missed measured formation enthalpies by 0.07 eV per atom and volumes by 1% on average. Its competing phases and elements may have used any of our builds. Put on one zero, their energies agreed within 0.13 meV per atom in nine of ten, but about one magnetic run in fifty ended in another state."}, "notes": ["A learned potential took the relaxation's first steps, and DFT finished it. No distortion of lower symmetry was looked for, except any that an order of spins or orbitals brings, so the crystal may be unstable against one.", "The hull is built from a list of measured and predicted phases of these elements, in the same method. Most of those were relaxed by a learned potential and then loosely by DFT, which in a few left the potential's cell as it was.", "A label such as Ca1 counts that element's sites, in the structure's order.", "The formation energy is relative to fcc Ca, hcp Cd, hcp Zn and O₂ molecules.", "Our list of phases has no other structure of this formula, so none was compared.", "The gap of an oxide of Zn, Cd, In or tetravalent Sn in r²SCAN is often half the real one."], "caution": "Some of these results are doubtful; see the notes after them.", "values": {"formation_energy_eV_per_atom": -2.008, "energy_above_hull_meV_per_atom": 46, "cohesive_energy_eV_per_atom": 4.18, "band_gap_eV": 1.55, "density_g_per_cm3": 6.14, "volume_Å3_per_atom": 12.89, "magnetic_order": "none", "dimensions_of_bonding": 3, "is_polar": false, "nearest_neighbours_Å": {"Zn–O": 2.17, "Cd–O": 2.25, "Ca–O": 2.33}, "neighbours": {"Ca1 and Ca2": "6 O at 2.33 to 2.36 Å [CaO₆ octahedron, angles 81 to 99°]", "Cd1": "6 O (2 at 2.25 and 4 at 2.51 Å) [CdO₆ octahedron, uneven bonds]", "Cd2 and Cd3": "6 O at 2.34 to 2.38 Å [CdO₆ octahedron, angles 82 to 98°]", "Zn": "6 O (4 at 2.17 and 2 at 2.47 Å) [ZnO₆ octahedron, uneven bonds]", "O1": "3 Cd (1 at 2.25 and 2 at 2.34 Å), 2 Ca at 2.34 Å and 1 Zn at 2.47 Å", "O2": "3 Ca (2 at 2.33 and 1 at 2.34 Å) and 3 Cd (2 at 2.35 and 1 at 2.38 Å)", "O3": "1 Zn at 2.17 Å, 3 Cd (1 at 2.34, 1 at 2.37 and 1 at 2.51 Å) and 2 Ca at 2.35 and 2.36 Å"}, "shortest_distances_of_other_pairs_Å": {"Ca–Cd": 3.3, "Cd–Zn": 3.3, "Ca–Ca": 3.31, "Ca–Zn": 3.31, "Cd–Cd": 3.31}, "lowest_mixture_of_other_formulas": [{"formula": "Ca2Cd3O5", "space_group": "C2/m", "share_of_atoms": 0.75, "formation_energy_eV_per_atom": -2.057, "structure_is_from": "OQMD"}, {"formula": "ZnO", "space_group": "P6_3mc", "share_of_atoms": 0.125, "formation_energy_eV_per_atom": -1.636, "structure_is_from": "the Materials Project"}, {"formula": "Ca3Cd2O5", "space_group": "C2/m", "share_of_atoms": 0.125, "formation_energy_eV_per_atom": -2.449, "structure_is_from": "OQMD"}], "energy_above_that_mixture_meV_per_atom": 46}, "structure": {"cell": {"a": 11.456, "b": 6.626, "c": 6.593, "beta": 124.48}, "sites": [["Ca", "2a", 0, 0, 0], ["Ca", "4f", 0.25, 0.25, 0.5], ["Cd", "2c", 0, 0, 0.5], ["Cd", "2d", 0, 0.5, 0.5], ["Cd", "4e", 0.25, 0.25, 0], ["Zn", "2b", 0, 0.5, 0], ["O", "4i", 0.2385, 0, 0.7384], ["O", "4i", 0.2478, 0, 0.2496], ["O", "8j", 0.0006, 0.2684, 0.2329]], "relaxed_in": "r²SCAN", "before_relaxation": {"source": "a calculated one from the Alexandria database", "space_group": "C2/m", "cell": {"a": 11.632, "b": 6.712, "c": 6.677, "beta": 124.29}, "sites": [["Ca", "2a", 0, 0, 0], ["Ca", "4f", 0.25, 0.25, 0.5], ["Cd", "2c", 0, 0, 0.5], ["Cd", "2d", 0, 0.5, 0.5], ["Cd", "4e", 0.25, 0.25, 0], ["Zn", "2b", 0, 0.5, 0], ["O", "4i", 0.2348, 0, 0.7336], ["O", "4i", 0.2463, 0, 0.2495], ["O", "8j", 0.0015, 0.2701, 0.2315]]}}, "notes_on_the_results": {"notes": ["Through its 6 O, each Ca shares edges with 4 Ca, 6 Cd and 2 Zn, and corners with 6 Cd. Through its 6 O, Cd1 shares edges with 6 Ca and 6 Cd, and corners with 6 Zn. Through their 6 O, Cd2 and Cd3 each share edges with 4 Ca, 6 Cd and 2 Zn, and corners with 6 Ca. Through its 6 O, Zn shares edges with 6 Ca and 6 Cd, and corners with 6 Cd.", "No moments survive from a start with parallel spins.", "Whether the band gap is direct is left open, since the calculated cell is nearly 4 copies of a smaller one, whose bands it folds together."]}, "run_times": {"relaxation_and_ground_state": ["The learned potential PET-MAD, first guess at the structure, which DFT may not use (16 atoms): 12 s on 4 vCPUs (AMD EPYC).", "r²SCAN single point (16 atoms, 48 k-points, spin-polarised): 25 s on 4 vCPUs (Intel Xeon).", "r²SCAN relaxation, 2 runs (16 atoms): 5 s (192 k-points, 2 steps) and 9 s (48 k-points, 6 steps) on 16 vCPUs.", "r²SCAN single point with band energies (16 atoms, 48 k-points, bands at 116 k-points): 13 s on 16 vCPUs (Intel Xeon).", "r²SCAN single point with band energies (16 atoms, 48 k-points, bands at 21 k-points): 18 s on 4 vCPUs (Intel Xeon).", "Together these used 11 vCPU-minutes."]}}